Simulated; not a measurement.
{"formula": "Fr4AmO5", "space_group": "C2", "property": "magnetic ground state among collinear orders", "method": {"name": "r²SCAN", "program": "dft", "known_error": "On compounds of Ce, Yb and the actinides in our tests, it told rightly whether a magnet has a net moment or is an antiferromagnet in 29 of 41, and gave moments to 30 of 43 that have no magnetic order."}, "notes": ["The moments are spins alone, and a site's is that within a sphere whose radius is about 0.4 of its atom's shortest bond.", "A label such as O1 counts that element's sites, in the structure's order.", "The values with spin–orbit coupling rest on a further run, with no atom moved and the spins started along c. All the others leave it out.", "Nearly all the compounds of Am and Fr from which the hull is built are copies of like elements' compounds, so a missing competing phase is likelier than usual.", "A partly filled 5f shell has several states in r²SCAN, and a calculation can end in one that is up to 0.1 eV per atom above the lowest, with another gap and another ranking of the magnetic orders. An order of the 5f electrons can distort a crystal far more here than it really does: in our tests it strained a cubic one by 3.5%. In our tests against measurement, r²SCAN bound trivalent americium too weakly, by about 0.8 eV for each Am atom, and tetravalent by 0.4. So it can make americium divalent where it really isn't.", "The moments on americium are the spins alone, without the orbital moment. In trivalent americium, the usual kind, the orbital moment cancels the spin, so americium may really have no moment.", "r²SCAN puts the filled 5f levels of americium too high and the empty ones too low, so the real gap may be much wider than r²SCAN's, as it was by 1.5 to 2 eV in our tests of three dioxides."], "caution": "Some of these results are doubtful; see the notes after them.", "structure": {"cell": {"a": 12.85, "b": 6.18, "c": 9.096, "beta": 134.14}, "sites": [["Fr", "4c", 0.0958, 0, 0.7994], ["Fr", "4c", 0.2027, 0.5139, 0.6041], ["Am", "2a", 0, 0.482, 0], ["O", "2a", 0, 0.1458, 0], ["O", "4c", 0.0723, 0.4876, 0.8685], ["O", "4c", 0.2057, 0.5393, 0.2778]], "relaxed_in": "r²SCAN", "starting_structure": "a guess, made by putting other elements into another crystal's structure, with its cell estimated from like compounds, by learned potentials and a fit to DFT's volumes"}, "values": {"magnetic_order": "antiferromagnetic", "kind_of_order_is_decided_in_this_method": false, "net_moment_μB_per_formula_unit": 0.0, "site_moments_μB": {"Am": [3.07, -3.07], "O1": [0.1, -0.1], "O3": [0.1, -0.1], "O2": [0.2, -0.2]}, "with_spin_orbit": {"sizes_of_spin_moments_μB": {"Am": 2.87, "O": {"from": 0.06, "to": 0.17}}}, "without_it_on_the_same_k_points": {"sizes_of_spin_moments_μB": {"Am": 3.07, "O": {"from": 0.1, "to": 0.2}}}, "list_of_orders_from_another_structure_or_filling": [{"order": "the ground state's order (spins opposed in all of the Am–Am pairs at 6.18 Å, half at 7.13 Å and half at 7.22 Å)", "energy_meV_per_magnetic_atom": -0.5}, {"order": "parallel spins", "energy_meV_per_magnetic_atom": 0}, {"order": "spins opposed in none of the Am–Am pairs at 6.18 Å, none at 7.13 Å and all at 7.22 Å", "energy_meV_per_magnetic_atom": 0.3}, {"order": "spins opposed in none of the Am–Am pairs at 6.18 Å, all at 7.13 Å and all at 7.22 Å", "energy_meV_per_magnetic_atom": 0.4}]}, "ground_state": {"method": "r²SCAN", "program": "dft", "energy_above_hull_meV_per_atom": 22}, "notes_on_the_results": {"notes": ["By their coarse meshes of k-points, the list's energies can be several meV off.", "The runs in the list of orders had another structure, spin state or filling of the orbitals than the ground state, so their energies don't measure the coupling of its spins.", "The crystal's relaxation began in space group I4 with 10 atoms in the primitive cell, and didn't keep that symmetry.", "The crystal lies 22 meV per atom above another structure of this formula, one built by analogy with a form of K₄UO₅, in space group P-1.", "The magnetic order is undecided, since the lowest states are too close to rank with confidence. One of them has a net moment of 3.0 μB per formula unit, and the values are for another. Spins are opposed in all of the Am–Am pairs at 6.18 Å and in half at 7.13 Å. The spins form alternating (−1 1 1) layers, 5.1 Å apart. With its spins parallel, the net moment is 3.00 μB per formula unit, which counts the spin outside the spheres too.", "This is the lowest state found from 11 collinear starts. The list's distances and energies, per Am, are from rougher runs with fewer k-points, on one structure close to the final one. With the two compared states relaxed and with the full k-points, this state lies 0.5 meV per Am below parallel spins. In the rougher runs, an opposed order at +0.5 meV per Am has a gap in r²SCAN that is 0.09 eV wider than parallel spins'. The list leaves out further states, from +0.5 up.", "The starting structure's symmetry leaves electrons in a partly filled degenerate level, so strains that split it were tried too, and led to this state.", "Parallel spins gain 220 meV per Am on leaving the crystal's symmetry, under which the electrons share a degenerate level's orbitals equally. That comes from filling some of those orbitals rather than others, together with the distortion, and mostly from the filling if the atoms hardly move. The comparison of the orders allows for it.", "Spin–orbit coupling, which the search of orders leaves out, splits an f shell's levels by itself, so the real crystal may gain nothing by distorting."]}}